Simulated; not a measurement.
{"formula": "MoNiPt2", "space_group": "Pmmn", "property": "electric field gradients and quadrupole couplings", "method": {"name": "r²SCAN", "program": "our DFT code", "known_error": "These runs use's own PAW data, which differ from the ground state's."}, "notes": ["The gradients are for atoms at rest. Vzz is the tensor's principal value of largest size. A coupling is the size of eQVzz/h, for the isotope's tabulated quadrupole moment Q (Stone, IAEA, INDC(NDS)-0833, 2021).", "Spin–orbit coupling is left out, which can move the gradients at and beside Pt. In our tests it moved some heavy elements' by next to nothing, and Bi's in Bi₂Se₃ by over half.", "We haven't compared a gradient at Pt with measurement, so the known error doesn't cover it."], "caution": "Some of these results are doubtful; see the notes after them.", "values": {"sites": {"Mo": {"Vzz_1e21_V_per_m2": -1.43, "asymmetry": 0.68, "isotope": "95Mo", "quadrupole_coupling_size_MHz": 0.763, "highest_NQR_line_MHz": 0.213}, "Ni": {"Vzz_1e21_V_per_m2": 1.24, "asymmetry": 0.65, "isotope": "61Ni", "quadrupole_coupling_size_MHz": 4.86, "highest_NQR_line_MHz": 2.59}, "Pt": {"Vzz_1e21_V_per_m2": -3.88, "asymmetry": 0.46, "Vzz_axis": "at 30° to its shortest bond (to Ni)"}}}, "structure": {"origin_choice": 2, "cell": {"a": 4.433, "b": 5.356, "c": 4.737}, "sites": [["Mo", "2a", 0.25, 0.25, 0.1544], ["Ni", "2b", 0.25, 0.75, 0.1564], ["Pt", "4e", 0.25, 0.501, 0.6744]], "relaxed_in": "r²SCAN", "starting_structure": "a calculated one, made by putting other elements into a structure from the Materials Project or the Crystallography Open Database and relaxing it with the learned potential PET-OMat"}, "ground_state": {"method": "r²SCAN", "program": "our DFT code", "energy_above_hull_meV_per_atom": 10, "magnetic_order": "none", "kind_of_order_is_decided_in_this_method": false}, "notes_on_the_results": {"notes": ["By Löwdin's projections in our DFT code, Pt's d orbitals hold 8.87 electrons, and dxy + dx²−y² − (dxz + dyz)/2 − dz² is +0.04, with z along the axis of Vzz. These counts move charge from anions to cations, so they compare only between sites with like neighbours, and to about 0.03 electron. A positive imbalance makes Vzz more positive, but uneven p orbitals, which aren't counted, often outweigh it.", "The gradient at Pt is what is left of large parts that cancel.", "The gradient at Ni is less sure than the known error says. In our repeats of gradients over 0.3 × 10²¹ V/m² that passed our other checks, our DFT code's and VASP's sizes differed by over a quarter at 17 of 48 sites of Ni, against 4% of the sites of most other elements.", "At Mo and Ni, a coarser mesh of k-points may change the gradient by up to a quarter, or by 0.04 × 10²¹ V/m² where it is small."]}, "run_times": {"this_property": ["Our DFT code, r²SCAN single point with electric field gradients (8 atoms, 3,432 k-points): 90 s on 4 vCPUs (Intel Xeon).", "Our DFT code, r²SCAN single point with electric field gradients on a coarser k-mesh as a check (8 atoms, 1,568 k-points): 31 s on 4 vCPUs (Intel Xeon).", "Our DFT code, r²SCAN single point (8 atoms, 784 k-points): 37 s on 4 vCPUs (AMD EPYC).", "Together these used 11 vCPU-minutes."]}}